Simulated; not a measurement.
{"property": "capture of carriers at a defect's level", "host": "4H-SiC", "formula": "SiC", "space_group": "P6_3mc", "defect": "N on a site of C next to P on a site of C", "symbol": "N_C–P_C", "level": "(+1/0)", "lies_on": "the hexagonal site of C and the quasi-cubic site of C", "series": ["Capture at the levels of N_C–P_C in 4H-SiC", "Capture at the (+1/0) level of N_C in 4H-SiC, alone and with a neighbouring defect", "Capture at the (+1/0) level of P_C in 4H-SiC, alone and with a neighbouring defect"], "method": "Every value is calculated by DFT, and not measured, in our plane-wave PAW DFT code. Each is under its method's name: the screened hybrid HSE06; DD-r²SCAN, which is r²SCAN with a share of 1/ε∞ = 0.151 of unscreened exact exchange; the middle-range hybrid HISS; or plain r²SCAN, whose gap is too narrow. The cell has 160 sites, on r²SCAN's lattice, with a shifted 2×2×2 k-mesh and smooth cutoffs centred on 480 eV (HSE06 and HISS) and 510 eV (DD-r²SCAN and r²SCAN). Each charge's start came from a search of many sites, shapes and spins in r²SCAN and HSE06, on an earlier build. HSE06 relaxed those starts. To find two states that a downhill path joins, one charge's structure is then given the other charge and relaxed. Each method relaxed both states at those spins, and followed each along the line through the minima, with closed shells kept unpolarised. Lower electronic states were searched for at both minima's structures, and not at the other points. The points take a looser SCF tolerance than the default, which moved a test's energy by under 0.2 meV. Where the carrier leaves its orbital on the defect, the difference of the two curves is extended as a straight line. Levels have Kumagai and Oba's correction (Phys. Rev. B 89, 195205), and count from that method's own band edges. The ions beyond the cell are added, as a second vibration that a point charge displaces, to the relaxation energies, Huang–Rhys factors, light, barriers and cross-sections. Cross-sections follow Alkauskas, Yan and Van de Walle (Phys. Rev. B 90, 075202), on each method's anharmonic curves. All take HSE06's electron–phonon coupling with the bands within 26 meV of the edge, uncorrected for the cell's charge, and a point charge's Sommerfeld factor at HSE06's harmonic mean mass. That analysis is by our own code. There is no spin–orbit coupling, dispersion term, vibrational entropy or narrowing of the gap by vibrations.", "lab_check": {"result": "This kind missed most of the marks that were set before it was compared with measurements. Only its levels passed. The figures are HSE06's, mostly for Si, Ge and GaN, and no gate oxide or silicon nitride was checked.", "levels": "Passed in HSE06 and DD-r²SCAN, and missed in the other two. 55 of 57 were found, and missed by 0.13 eV on average (10% of the gap), and by up to 0.67. DD-r²SCAN's missed by 0.13, HISS's by 0.18 and r²SCAN's by 0.28. Differences within a host missed by 0.14 eV, which is 90% of their mean size, though those over 0.2 eV had the right sign in 93% of pairs. The only three in oxides (Ga₂O₃ and ZnO) were all about 0.4 eV too shallow (34 to 71% of their depth). HSE06's gaps of GaN and AlN are 8% too narrow, and the other hybrids' 5 to 16% too wide. Oxides' gaps may be further off.", "relaxation_energies": "Missed. 20 were too large by 0.17 eV on average (53% of the measured mean), as an offset and not a factor, and the other hybrids' were larger still. In GaN about 0.07 eV of that comes from how the measured ones are defined. Changes within a host were good to 28%, and those over 0.1 eV had the right sign in 96% of pairs. Ten phonon energies were 37% too low, largely as they leave out the ions beyond the cell.", "light": "Missed. All 16 energies were too low, by 0.45 eV on average (17%; DD-r²SCAN's missed by 12% and HISS's by 11%) and by up to 1.3 in ZnO, though changes over 0.2 eV within a host all had the right sign. Ten widths in GaN were within 11% on average, but their order was unreliable.", "cross_sections": "Missed badly. 30 of 44 got a value. The 16 that release under three times their relaxation energy were off by a median factor of 10, and by up to 10⁵. The other 14 were off by a median factor of about 6,000, and by up to 10¹⁰ or more, nearly all too low, as were all 7 at attractive centres.", "barriers": "Missed. The cross-sections' own had a value for only 11, which missed by 0.02 eV on average, or as much as their size. Of the 16 classical barriers on the curves, 8 were under 0.1 eV, and the rest were 0.12 to 2.3 eV. So a high barrier or a small cross-section here doesn't show that the real capture is slow."}, "known_error": "A random sample, of 69 levels of 25 defects, was repeated in HSE06 in a cell about twice as large, at one k-point. In gaps over 2 eV the levels moved by 0.3% of the gap on average, the relaxation energies by 1.5% of their mean and the barriers by 5% of theirs. In narrower gaps those were 1.3%, 7% and 27%, the last mostly in a few cases. Cross-sections typically moved under twofold, but at worst by over 10⁵ (in Ge). By the later, fuller set of those repeats, about one in nine distances between the minima, and one in seven Huang–Rhys factors, moved by 10% or more. Searching 26 crossings in all coordinates changed their barriers by about 20% of their mean, and lowered 5 by over 0.1 eV. In a small cell, VASP's HSE06 repeated 172 sums of the two relaxation energies to 0.3% of their mean in the wider gaps, and to 0.5% in the narrower. In one more it ended in another electronic state, and was 55% higher. A barrier that rests on an extended curve is rough. Searching 61 defects again, with three times the random moves, found a lower state at 7 of their 183 stable charges (4%).", "definitions": "Q is the mass-weighted distance along the straight line from the higher charge's minimum (x = 0) to the lower's (x = 1). A charge's relaxation energy is its energy at the other's structure above its own minimum. Its phonon energy is from the cell's curvature along Q about that minimum, and its Huang–Rhys factor counts the phonons in its relaxation. A barrier on the curves is the least classical energy at which the two states meet, with the carrier at its band's edge. Tunnelling or a crossing off the line can make a real activation energy far lower, and a repulsive centre's field adds to it. Marcus's is (released − λ)²/4λ, for the mean relaxation energy λ, where the two are within twofold. A capture is inverted if it releases more than the final charge's relaxation energy. Light's energies are vertical ones, between the level and that band's edge. They're given where they lie in the gap and both charges keep the carrier on the defect, and don't show that it glows. A width is at half height, for a Gaussian. It takes one vibration along the line for all those in the cell, and so is narrower than they would give wherever soft and stiff ones both take part. A cross-section is for direct capture by many phonons alone, into one final structure, and is the coefficient over √(3kT/m), with the density-of-states mass. It leaves out capture through excited or hydrogen-like states, other vibrations, Auger capture and light, so a real one can be far larger. The carrier is taken to be in its band, though many oxides trap holes by themselves. A host's atom between the sites, with an empty site beside it, has sometimes just swung aside by about 1 Å, with its bonds whole. A small v is a vacancy.", "band_gap_eV": {"HSE06": 3.14, "DD-r²SCAN": 3.5, "HISS": 3.68, "r²SCAN": 2.61}, "level_above_valence_band_eV": {"HSE06": 2.68, "DD-r²SCAN": 2.87, "HISS": 3.09, "r²SCAN": 2.29}, "distance_between_the_minima_u½Å": {"HSE06": 1.53, "DD-r²SCAN": 1.44, "HISS": 1.53, "r²SCAN": 1.43}, "longest_move_of_an_atom_Å": {"HSE06": 0.16, "DD-r²SCAN": 0.16, "HISS": 0.17, "r²SCAN": 0.16}, "part_of_each_relaxation_energy_from_ions_beyond_the_cell_eV": 0.09, "states": [{"charge": 1, "net_spin_μB": 1, "structure_in_HSE06": "One N lies on a 4-fold site of C, with 4 Si at 1.88 to 1.91 Å. One P lies on a 4-fold site of C, with 4 Si at 2.15 to 2.20 Å. Those two atoms are 3.05 Å apart.", "relaxation_energy_eV": {"HSE06": 0.77, "DD-r²SCAN": 0.81, "HISS": 0.91, "r²SCAN": 0.7}, "phonon_energy_meV": {"HSE06": 42, "DD-r²SCAN": 50, "HISS": 50, "r²SCAN": 44}, "Huang_Rhys_factor": {"HSE06": 17.0, "DD-r²SCAN": 15.0, "HISS": 17.0, "r²SCAN": 15.0}}, {"charge": 0, "net_spin_μB": 0, "structure_in_HSE06": "One N lies on a 4-fold site of C, with 4 Si at 1.81 to 1.97 Å. One P lies on a 4-fold site of C, with 4 Si at 2.15 to 2.29 Å. Those two atoms are 2.98 Å apart. Of the host's other atoms, these have drawn together: Si–Si from 3.08 to 2.45 Å.", "relaxation_energy_eV": {"HSE06": 0.43, "DD-r²SCAN": 0.49, "HISS": 0.56, "r²SCAN": 0.36}, "phonon_energy_meV": {"HSE06": 48, "DD-r²SCAN": 51, "HISS": 54, "r²SCAN": 46}, "Huang_Rhys_factor": {"HSE06": 7.8, "DD-r²SCAN": 8.5, "HISS": 9.6, "r²SCAN": 6.7}}], "electron_capture": {"reaction": "N_C–P_C(+1) + e⁻ → N_C–P_C(0)", "centre": "attractive", "energy_released_eV": {"HSE06": 0.46, "DD-r²SCAN": 0.63, "HISS": 0.59, "r²SCAN": 0.32}, "barrier_rests_on_an_extended_curve_in": "HSE06, DD-r²SCAN and HISS", "barrier_on_the_curves_eV": {"HSE06": 0.0, "DD-r²SCAN": 0.02, "HISS": 0.0, "r²SCAN": 0.0}, "Marcus's_barrier_eV": {"HSE06": 0.01, "DD-r²SCAN": 0.0, "HISS": 0.01, "r²SCAN": 0.02}, "emitted_light_eV": {"DD-r²SCAN": 0.14}, "absorbed_light_that_frees_the_carrier_eV": {"HSE06": 1.23, "DD-r²SCAN": 1.44, "HISS": 1.5, "r²SCAN": 1.02}, "doubts_on_the_cross_section": "A value over 1.2e-13 cm² passes what s-wave scattering allows at 300 K, so it only shows that the capture is very fast.", "direct_multiphonon_cross_section_at_300_K_cm²": {"HSE06": 8.4e-13, "DD-r²SCAN": 4.4e-13, "HISS": 7.4e-13, "r²SCAN": 7.7e-13}, "its_range_among_the_hybrids_in_decades": 0.3, "in_HSE06": {"coupling_eV_per_u½Å": 0.12, "coupling_taken_at": "N_C–P_C(0)", "Sommerfeld_factor_at_300_K": 9.5, "coefficient_at_300_K_cm³_per_s": 1.7e-05, "cross_section_cm²": {"150 K": 1.7e-12, "450 K": 5.4e-13}, "its_activation_energy_near_300_K_eV": -0.03}}, "hole_capture": {"reaction": "N_C–P_C(0) + h⁺ → N_C–P_C(+1)", "centre": "neutral", "energy_released_eV": {"HSE06": 2.68, "DD-r²SCAN": 2.87, "HISS": 3.09, "r²SCAN": 2.29}, "barrier_rests_on_an_extended_curve_in": "HSE06, DD-r²SCAN and r²SCAN", "Marcus's_barrier_eV": {"HSE06": 1.79, "DD-r²SCAN": 1.9, "HISS": 1.87, "r²SCAN": 1.45}, "emitted_light_eV": {"HSE06": 1.91, "DD-r²SCAN": 2.06, "HISS": 2.18, "r²SCAN": 1.59}, "its_width_at_0_K_eV": {"HSE06": 0.54, "DD-r²SCAN": 0.56, "HISS": 0.58, "r²SCAN": 0.53}, "absorbed_light_that_frees_the_carrier_eV": {"HSE06": 3.11, "DD-r²SCAN": 3.36, "HISS": 3.66}, "doubts_on_the_cross_section": "In HSE06 the capture releases over three times its relaxation energy, where one vibration gives far too little, and other routes usually take over.", "direct_multiphonon_cross_section_at_300_K_cm²": {"HSE06": 2.8e-23, "DD-r²SCAN": 4e-24, "HISS": 1.6e-24, "r²SCAN": 3.5e-21}, "its_range_among_the_hybrids_in_decades": 1.2, "in_HSE06": {"coupling_eV_per_u½Å": 0.022, "coupling_taken_at": "N_C–P_C(+1)", "Sommerfeld_factor_at_300_K": 1.0, "coefficient_at_300_K_cm³_per_s": 2.6e-16, "cross_section_cm²": {"150 K": 8.8e-24, "450 K": 1.5e-22}, "its_activation_energy_near_300_K_eV": 0.08}}, "agreement_between_methods": {"the_level_lies": {"in the gap's upper half": "HSE06, DD-r²SCAN, HISS and r²SCAN"}, "the_lower_barrier_on_the_curves_is": {"the electron's": "HSE06, DD-r²SCAN, HISS and r²SCAN"}, "the_electron's_capture_is": {"inverted": "HSE06, DD-r²SCAN and HISS", "not inverted": "r²SCAN"}, "the_hole's_capture_is": {"inverted": "HSE06, DD-r²SCAN, HISS and r²SCAN"}, "range_of_λ_among_the_hybrids_as_percent_of_its_mean": 20}, "atoms_in_HSE06": {"orbital_that_takes_the_carrier": "By Löwdin's projections at x = 0.5 and one k-point, which can make like atoms differ, it has 22% on Si3 (mostly p), 10% on Si4 (mostly p) and 8% on N1 (mostly s), and 12% on the half of the atoms that is furthest from the defect.", "bonds_and_near_distances_that_change_most_Å_from_+1_to_0": ["Si4–Si3 2.737 → 2.449", "Si3–Si9 2.768 → 2.642", "Si3–Si8 2.760 → 2.634", "Si4–C1 1.902 → 2.008", "Si3–P1 2.205 → 2.291", "Si2–N1 1.880 → 1.810"], "columns": "atom | place at x = 0, in Å from the defect's middle | move to x = 1, in Å | moments at x = 0 and 1, in μB | Bader charges likewise", "nearest_atoms": ["N1 | 0.00 0.83 1.28 | 0.00 -0.12 0.06 | 0.06 0.00 | -2.42 -2.38", "P1 | 0.00 -0.83 -1.28 | 0.00 0.07 0.03 | 0.01 0.00 | -2.08 -2.05", "Si1 | -1.55 -0.06 1.84 | 0.01 -0.03 0.01 | 0.02 0.00 | 2.89 2.91", "Si2 | 1.56 -0.06 1.85 | -0.01 -0.02 0.01 | 0.02 0.00 | 2.89 2.91", "Si3 | 0.00 1.25 -0.56 | 0.00 0.14 0.09 | 0.19 0.00 | 2.55 2.02", "Si4 | 0.00 2.67 1.78 | 0.00 -0.01 -0.16 | 0.09 0.00 | 2.82 2.60", "Si5 | 1.74 -1.92 -0.62 | -0.02 0.01 0.00 | 0.01 0.00 | 2.81 2.80", "Si6 | -1.74 -1.92 -0.63 | 0.02 0.01 -0.01 | 0.01 0.00 | 2.81 2.80", "Si7 | 0.00 -0.91 -3.45 | 0.00 0.00 0.03 | 0.00 0.00 | 2.79 2.78", "C1 | 0.00 2.62 3.68 | 0.00 -0.01 -0.05 | 0.01 0.00 | -2.85 -2.81", "Si8 | -1.54 3.54 -0.70 | 0.01 -0.01 0.02 | 0.05 0.00 | 2.86 2.86", "Si9 | 1.54 3.55 -0.70 | -0.01 -0.01 0.02 | 0.05 0.00 | 2.86 2.86"]}, "curves_in_HSE06": {"columns": "x | Q in u½Å | the cell's energy in eV above its own minimum, of N_C–P_C(+1) | of N_C–P_C(0). Brackets mark a point that the curve leaves out, as one charge's electrons are changing their state there or before it, and a dash one that wasn't obtained.", "points": ["-2.24 | -3.43 | 2.605 | –", "-1.82 | -2.78 | 1.482 | –", "-1.37 | -2.09 | 0.677 | (1.104)", "-0.49 | -0.74 | 0.089 | (0.527)", "0.00 | 0.00 | 0.000 | 0.343", "0.25 | 0.38 | 0.035 | 0.233", "0.50 | 0.76 | 0.153 | 0.123", "0.75 | 1.15 | 0.366 | 0.036", "1.00 | 1.53 | 0.686 | 0.000", "1.51 | 2.31 | 1.700 | 0.214", "1.83 | 2.80 | 2.590 | 0.633", "2.19 | 3.34 | (3.790) | 1.430", "2.54 | 3.88 | (5.199) | 2.635"]}, "host_crystal": {"primitive_cell_Å": ["3.0779 0.0000 0.0000", "-1.5390 2.6655 0.0000", "0.0000 0.0000 10.0772"], "supercell_matrix": [[0, 4, 0], [2, -1, -1], [-5, -2, 0]], "nearest_image_Å": 12.3, "means_over_directions_in_r²SCAN": {"optical_permittivity": 6.64, "static_permittivity": 10.0, "mean_longitudinal_optical_phonon_meV": 121}, "masses_of_one_band_and_valley_in_HSE06": {"electron": {"density_of_states": 0.35, "harmonic_mean": 0.34}, "hole": {"density_of_states": 1.6, "harmonic_mean": 0.68}}}, "run_times": ["HSE06 relaxation and search for lower electronic states in our DFT code, 3 runs (160 atoms): 30 to 33 s each on one H100.", "HSE06 in our DFT code: both charges' relaxations, the points of both curves, and the searches for lower electronic states (160 atoms): 216 s on one H100.", "HSE06 relaxation of the perfect supercell, and band edges in the primitive cell, in our DFT code (160 atoms): 14 s on one H200.", "HSE06 electron–phonon couplings with the band edges in our DFT code (160 atoms): 148 s on one H100.", "DD-r²SCAN in our DFT code: both charges' relaxations, the points of both curves, and the searches for lower electronic states (160 atoms): 276 s on one H100.", "DD-r²SCAN relaxation of the perfect supercell, and band edges in the primitive cell, in our DFT code (160 atoms): 15 s on one H200.", "HISS in our DFT code: both charges' relaxations, the points of both curves, and the searches for lower electronic states (160 atoms): 248 s on one H100.", "HISS relaxation of the perfect supercell, and band edges in the primitive cell, in our DFT code (160 atoms): 38 s on one H200.", "r²SCAN in our DFT code: both charges' relaxations, the points of both curves, and the searches for lower electronic states (160 atoms): 1,291 s on 32 vCPUs (Intel Xeon 6975P-C).", "r²SCAN relaxation of the perfect supercell, and band edges in the primitive cell, in our DFT code (160 atoms): 17 s on 32 vCPUs (AMD EPYC)."]}